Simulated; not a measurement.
{"formula": "BaGe2", "space_group": "Pnma", "property": "elastic stiffness", "method": {"name": "r²SCAN, from the stresses under strains of about 1% with the atoms relaxed, at 0 K", "program": "dft", "known_error": "In our tests of r²SCAN on semiconductors and insulators without moments, the bulk modulus was typically 6% from the measured one (167 crystals), and the shear modulus 4%, mostly too high (57)."}, "notes": ["The constants are the independent ones, in Voigt's notation, with x along a and y in the plane of a and b.", "The first three moduli are a polycrystal's, as Hill's means of Reuss's and Voigt's bounds, and they give the sound speeds and the Debye temperature. The hydrostatic bulk modulus is a single crystal's, in the limit of zero pressure. The minimum conductivity is Cahill's estimate of what vibrations alone would carry in the same solid fully disordered, at high temperature, and isn't the crystal's.", "An elastically stable crystal can still have unstable vibrations."], "structure": {"cell": {"a": 9.181, "b": 6.844, "c": 11.704}, "sites": [["Ba", "4c", 0.0137, 0.25, 0.1918], ["Ba", "4c", 0.3457, 0.25, 0.9057], ["Ge", "4c", 0.1955, 0.25, 0.4608], ["Ge", "4c", 0.422, 0.25, 0.5908], ["Ge", "8d", 0.1933, 0.0647, 0.6482]], "relaxed_in": "r²SCAN", "starting_structure": "a calculated one from the Materials Project"}, "values": {"bulk_modulus_GPa": 31.9, "shear_modulus_GPa": 19.2, "young_modulus_GPa": 48.0, "poisson_ratio": 0.25, "elastically_stable": true, "elastic_constants_GPa": {"C11": 42.0, "C12": 21.6, "C13": 22.0, "C22": 63.3, "C23": 19.8, "C33": 58.8, "C44": 19.9, "C55": 22.8, "C66": 22.4}, "density_g_per_cm3": 5.1, "hydrostatic_bulk_modulus_GPa": 31.5, "bulk_modulus_bounds_GPa": [31.5, 32.3], "shear_modulus_bounds_GPa": [18.7, 19.7], "universal_anisotropy_index": 0.3, "bulk_over_shear_modulus": 1.66, "young_moduli_along_x_y_z_GPa": [30.2, 50.7, 45.9], "linear_compressibilities_along_x_y_z_per_TPa": [15.2, 7.9, 8.65], "longitudinal_sound_speed_km_per_s": 3.36, "transverse_sound_speed_km_per_s": 1.94, "mean_sound_speed_km_per_s": 2.15, "debye_temperature_K": 205, "minimum_lattice_thermal_conductivity_W_per_m_K": 0.41}, "measured": ["Measured: density 5.14 g/cm³ (orthorhombic BaSi2 type)."], "ground_state": {"method": "r²SCAN", "program": "dft", "energy_above_hull_meV_per_atom": 0, "magnetic_order": "none"}, "notes_on_the_results": {"notes": ["The remaining notes are on the crystal's structure and ground state.", "At its size, the gap in r²SCAN is typically 20 to 40% too narrow, by our tests, and can be under half the real one."]}, "run_times": {"this_property": ["r²SCAN relaxation in a fixed cell for the elastic constants, 6 runs (24 atoms, 72 k-points): from 33 s (4 steps) to 69 s (5 steps) on 16 vCPUs (AMD EPYC), summing to 5.5 min.", "r²SCAN relaxation in a fixed cell for the elastic constants (24 atoms, 72 k-points, 2 steps): 4 s on one H100 GPU.", "Together these used 89 vCPU-minutes and 4 s of an H100."]}}